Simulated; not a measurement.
{"formula": "Zn2TeSe", "space_group": "R3m", "property": "Seebeck coefficient against doping and temperature", "of": {"carriers": "holes"}, "method": {"name": "Boltzmann equation at a constant relaxation time, on r²SCAN's bands with spin–orbit coupling and without rVV10", "program": "The DFT code and BoltzTraP2 26.3.1", "known_error": "In our tests on 18 doped crystals with gaps under 1 eV in r²SCAN, it missed 76 measured coefficients by 24 μV/K in the median, and nine in ten by under 100."}, "notes": ["BoltzTraP2 interpolated the bands from 129 k-points that symmetry leaves distinct, and misses further points near the edges by about 1 meV.", "Each mass is that of one parabolic band with as many holes and the same conductivity or Seebeck coefficient. Those are of the holes alone, and count the undoped crystal's own among them.", "The values without an axis are for grains of all orientations side by side.", "While one sign of carrier conducts, the coefficient depends on how the relaxation time changes with energy, and not on its length. The second set of values has scattering in proportion to the density of states, which in doped crystals missed measurements by more, nearly always falling short, and sometimes had the wrong sign.", "The highest power factor is sought among the dopings of 10¹⁷ to 10²¹ per cm³ that give the coefficient the carriers' own sign, and leave the Fermi level within 0.5 eV of the gap.", "Doping only moves the Fermi level in the static crystal's bands, which is crude at 10²¹ per cm³. Phonon drag and polarons are left out, and whether the crystal can be so doped or so heated isn't calculated.", "The remaining notes are on the crystal's structure and ground state.", "Without spin–orbit coupling, a narrow gap in r²SCAN+rVV10 of a compound of Sb, Te, Hg or Tl can be too wide as well as too narrow.", "With spin–orbit coupling a gap in r²SCAN+rVV10 is usually too narrow, so it needn't be nearer the real one than the gap without."], "caution": "Some of these results are doubtful; see the notes after them.", "structure": {"cell": {"a": 4.151, "c": 20.311}, "sites": [["Zn", "3a", 0, 0, 0], ["Zn", "3a", 0, 0, 0.4894], ["Te", "3a", 0, 0, 0.6189], ["Se", "3a", 0, 0, 0.1201]], "relaxed_in": "r²SCAN+rVV10", "starting_structure": "a calculated one from the Materials Project"}, "values": {"net_doping_per_cm3": [1e+18, 1e+19, 1e+20, 1e+21], "seebeck_coefficient_microvolt_per_K": {"300 K": [374, 190, 71, 25], "600 K": [487, 294, 136, 50], "900 K": [518, 365, 190, 75]}, "seebeck_coefficient_with_scattering_by_density_of_states_microvolt_per_K": {"300 K": [304, 126, 18, 8], "600 K": [404, 212, 60, 17], "900 K": [256, 272, 103, 26]}, "seebeck_coefficient_by_axis_microvolt_per_K": {"a": {"300 K": [373, 190, 71, 24], "600 K": [486, 294, 136, 48], "900 K": [528, 364, 188, 72]}, "c": {"300 K": [383, 199, 68, 38], "600 K": [494, 301, 141, 74], "900 K": [371, 380, 211, 106]}}, "conductivity_over_relaxation_time_1e18_per_ohm_m_s": {"300 K": [0.091, 0.85, 6.1, 35], "600 K": [0.07, 0.68, 5.5, 34], "900 K": [0.059, 0.56, 5.0, 33]}, "conductivity_over_relaxation_time_by_axis_1e18_per_ohm_m_s": {"a": {"300 K": [0.13, 1.2, 8.6, 48], "600 K": [0.099, 0.96, 7.8, 47], "900 K": [0.084, 0.79, 7.0, 46]}, "c": {"300 K": [0.014, 0.13, 1.0, 8.4], "600 K": [0.011, 0.11, 0.91, 8.4], "900 K": [0.011, 0.095, 0.86, 8.4]}}, "undoped_seebeck_coefficient_microvolt_per_K": {"600 K": -311, "900 K": -235}, "undoped_seebeck_coefficient_with_scattering_by_density_of_states_microvolt_per_K": {"600 K": -650, "900 K": -456}, "undoped_seebeck_coefficient_by_axis_microvolt_per_K": {"a": {"600 K": -186, "900 K": -150}, "c": {"600 K": -697, "900 K": -494}}, "undoped_conductivity_over_relaxation_time_1e18_per_ohm_m_s": {"600 K": 0.00093, "900 K": 0.024}, "undoped_conductivity_over_relaxation_time_by_axis_1e18_per_ohm_m_s": {"a": {"600 K": 0.0011, "900 K": 0.027}, "c": {"600 K": 0.00068, "900 K": 0.017}}, "undoped_carriers_of_each_sign_per_cm3": {"600 K": 3700000000000000.0, "900 K": 1.1e+17}, "fermi_level_below_the_valence_band_top_eV": {"300 K": [-0.05, 0.02, 0.15, 0.45], "600 K": [-0.16, -0.04, 0.12, 0.45], "900 K": [-0.31, -0.13, 0.08, 0.43]}, "conductivity_mass_in_electron_masses": {"300 K": [0.31, 0.33, 0.46, 0.82], "600 K": [0.4, 0.42, 0.51, 0.83], "900 K": [0.49, 0.5, 0.57, 0.84]}, "seebeck_mass_in_electron_masses": {"300 K": [0.39, 0.41, 0.53, 0.84], "600 K": [0.48, 0.49, 0.58, 0.85], "900 K": [0.56, 0.57, 0.63, 0.87]}, "highest_power_factor_over_relaxation_time_1e10_W_per_m_K2_s": {"300 K": 3.3, "600 K": 11, "900 K": 20}, "doping_at_that_power_factor_per_cm3": {"300 K": 3e+19, "600 K": 2e+20, "900 K": 3e+20}, "seebeck_coefficient_at_that_power_factor_microvolt_per_K": {"300 K": 128, "600 K": 107, "900 K": 120}, "gap_of_these_bands_eV": 0.81}, "ground_state": {"method": "r²SCAN+rVV10", "program": "dft", "energy_above_hull_meV_per_atom": 31, "magnetic_order": "none"}, "notes_on_the_results": {"notes": ["The undoped crystal's own electrons and holes change the coefficient by 10 μV/K or more up to 10¹⁸ per cm³ at 900 K, and the second set's often at heavier doping and lower temperature too. Those values hang on the gap, and on giving electrons and holes the same relaxation time. r²SCAN usually makes a gap too narrow. HSE06 gives these bands a gap of 1.26 eV.", "The bands have a gap of 0.81 eV, against a gap of 1.07 eV without spin–orbit coupling.", "Within 0.3 eV of their top, the valence bands have maxima at Γ (one valley) and at Γ (one valley, 0.30 eV lower).", "The undoped values hang on the gap, and the coefficient above all on the assumption that electrons and holes have the same relaxation time. At 600 K they hold only for a perfect crystal, since a real one's defects can outnumber so few carriers. At 300 K the gap is too wide for the sums to give them.", "The remaining notes are on the crystal's structure and ground state.", "Another structure of this formula, one from Alexandria in space group I-42d, lies 17 meV per atom below the crystal."]}, "run_times": {"this_property": ["r²SCAN single point, 2 runs (4 atoms): 4 s (108 k-points) and 7 s (392 k-points) on 4 vCPUs.", "r²SCAN single point with band energies, 2 runs (4 atoms, 108 k-points): 5 s (bands at 68 k-points) and 9 s (bands at 3 k-points) on 4 vCPUs.", "r²SCAN+SOC single point with band energies, 4 runs (4 atoms, 108 k-points): from 15 s (bands at 12 k-points) to 22 s (bands at 48 k-points) on 4 vCPUs (AMD EPYC), summing to 75 s.", "BoltzTraP2, band interpolation and Boltzmann transport (4 atoms, 8 bands, 129 irreducible k-points): 12 s on 4 vCPUs (Intel Xeon).", "BoltzTraP2, band interpolation and search for valleys (4 atoms, 8 bands, 129 irreducible k-points): 15 s on 4 vCPUs (Intel Xeon).", "Together these used 8.5 vCPU-minutes."]}}